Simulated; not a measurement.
{"series": "Loss of an alkene from X in BX3, in the gas", "what_changes": "the ligand X", "about": "These values are gathered from the members' own records, and the series may have further members that aren't given here. A pair of members is compared in the methods that have both. The methods disagree on it if two put it in opposite orders, each by more than any stated margin, and it's otherwise too close to tell if one is within that margin. Signs are counted likewise. A percentage is null where the mean size is within the margin. Agreement between methods doesn't show that they're right.", "quantities": [{"quantity": "the reaction's enthalpy at 298 K, in kJ/mol", "methods_and_checks": ["Single points, in Gaussian bases, on PBE0-D3(BJ) structures, with shared vibrational and spin–orbit terms. CCSD(T) is in a triple-zeta basis, with MP2's correction to quadruple zeta. A member may never have been made. The check that follows covers only the members that are marked as within it. On 16 measured enthalpies of reductive elimination (of H2, CH4, SiH4 or a halogen, mostly from groups 13 and 14), ωB97M-V is off by a mean of 11 kJ/mol (3.7%), and passes the marks that were set beforehand."], "members": [{"member": "B(NHtBu)3 (X = NHtBu, tert-butylamido)", "ωB97M-V": 57.6, "PBE0-D3(BJ)": 62.5, "r²SCAN-D4": 55.4, "ωB97M(2)": 59.5, "CCSD(T)": 57.0}, {"member": "B(NEtMe)3 (X = NEtMe, ethylmethylamido)", "ωB97M-V": 76.2, "PBE0-D3(BJ)": 88.4, "r²SCAN-D4": 80.4, "ωB97M(2)": 78.6, "CCSD(T)": 73.5}, {"member": "B(NEt2)3 (X = NEt2, diethylamido)", "ωB97M-V": 73.1, "PBE0-D3(BJ)": 84.5, "r²SCAN-D4": 76.4, "ωB97M(2)": 75.4, "CCSD(T)": 70.3}, {"member": "B(NiPr2)3 (X = NiPr2, diisopropylamido)", "ωB97M-V": 36.6, "PBE0-D3(BJ)": 43.5, "r²SCAN-D4": 33.6, "ωB97M(2)": 37.9}, {"member": "B(OEt)3 (X = OEt, ethoxo)", "ωB97M-V": 58.8, "PBE0-D3(BJ)": 69.3, "r²SCAN-D4": 63.9, "ωB97M(2)": 59.8, "CCSD(T)": 53.8}, {"member": "B(OiPr)3 (X = OiPr, isopropoxo)", "ωB97M-V": 64.9, "PBE0-D3(BJ)": 70.6, "r²SCAN-D4": 67.3, "ωB97M(2)": 66.2, "CCSD(T)": 61.3}, {"member": "B(OtBu)3 (X = OtBu, tert-butoxo)", "ωB97M-V": 60.7, "PBE0-D3(BJ)": 61.1, "r²SCAN-D4": 59.5, "ωB97M(2)": 60.8, "CCSD(T)": 57.2}], "agreement": {"margin": 4.0, "all methods": {"on_each_member's_sign": {"agree": 7, "disagree": 0}, "on_each_pair's_order": {"agree": 16, "disagree": 0, "too_close_to_tell": 5}}, "PBE0-D3(BJ) against ωB97M-V": {"on_each_member's_sign": {"agree": 7, "disagree": 0}, "on_each_pair's_order": {"agree": 16, "disagree": 0, "too_close_to_tell": 5}, "mean_difference": 7.43, "mean_absolute_difference_as_percent_of_the_mean_size": 12.2, "mean_absolute_difference_in_changes_between_members_as_percent_of_their_mean_size": 34.1}, "r²SCAN-D4 against ωB97M-V": {"on_each_member's_sign": {"agree": 7, "disagree": 0}, "on_each_pair's_order": {"agree": 16, "disagree": 0, "too_close_to_tell": 5}, "mean_difference": 1.23, "mean_absolute_difference_as_percent_of_the_mean_size": 5.0, "mean_absolute_difference_in_changes_between_members_as_percent_of_their_mean_size": 26.7}, "ωB97M(2) against ωB97M-V": {"on_each_member's_sign": {"agree": 7, "disagree": 0}, "on_each_pair's_order": {"agree": 17, "disagree": 0, "too_close_to_tell": 4}, "mean_difference": 1.47, "mean_absolute_difference_as_percent_of_the_mean_size": 2.4, "mean_absolute_difference_in_changes_between_members_as_percent_of_their_mean_size": 6.5}, "CCSD(T) against ωB97M-V": {"on_each_member's_sign": {"agree": 6, "disagree": 0}, "on_each_pair's_order": {"agree": 11, "disagree": 0, "too_close_to_tell": 4}, "mean_difference": -3.03, "mean_absolute_difference_as_percent_of_the_mean_size": 4.7, "mean_absolute_difference_in_changes_between_members_as_percent_of_their_mean_size": 18.1}}}, {"quantity": "the saddle point's enthalpy over the separate reactants at 298 K, in kJ/mol", "methods_and_checks": ["Single points, in Gaussian bases, on PBE0-D3(BJ) structures, with shared vibrational and spin–orbit terms. CCSD(T) is in a triple-zeta basis, with MP2's correction to quadruple zeta. A member may never have been made. The check that follows covers only the members that are marked as within it. A check on 9 measured activation energies (of β-hydride elimination from alkyls of B, Al and Ga, and of the decay of SiH4, Si2H6 and GeH4) missed its marks, as only 5 gave a saddle in PBE0. With ωB97M-V added for such saddles, 9 of the same cases give one, and ωB97M-V is off by a mean of 10 kJ/mol (6.3%), and most on Si2H6, whose saddle lies under its products. Its changes between like molecules are 83% off, and too few are clear for a verdict."], "members": [{"member": "B(NHtBu)3 (X = NHtBu, tert-butylamido)", "ωB97M-V": 280.9, "PBE0-D3(BJ)": 275.5, "r²SCAN-D4": 272.3, "ωB97M(2)": 283.9, "CCSD(T)": 283.5}, {"member": "B(NEtMe)3 (X = NEtMe, ethylmethylamido)", "ωB97M-V": 290.0, "PBE0-D3(BJ)": 286.9, "r²SCAN-D4": 282.1, "ωB97M(2)": 291.0, "CCSD(T)": 289.2}, {"member": "B(NEt2)3 (X = NEt2, diethylamido)", "ωB97M-V": 293.0, "PBE0-D3(BJ)": 290.9, "r²SCAN-D4": 285.9, "ωB97M(2)": 294.6, "CCSD(T)": 293.1}, {"member": "B(NiPr2)3 (X = NiPr2, diisopropylamido)", "ωB97M-V": 287.4, "PBE0-D3(BJ)": 284.9, "r²SCAN-D4": 279.5, "ωB97M(2)": 289.7}, {"member": "B(OEt)3 (X = OEt, ethoxo)", "ωB97M-V": 272.5, "PBE0-D3(BJ)": 268.1, "r²SCAN-D4": 252.5, "ωB97M(2)": 274.7, "CCSD(T)": 276.9}, {"member": "B(OiPr)3 (X = OiPr, isopropoxo)", "ωB97M-V": 259.8, "PBE0-D3(BJ)": 253.2, "r²SCAN-D4": 237.3, "ωB97M(2)": 263.0, "CCSD(T)": 266.3}, {"member": "B(OtBu)3 (X = OtBu, tert-butoxo)", "ωB97M-V": 240.1, "PBE0-D3(BJ)": 232.3, "r²SCAN-D4": 216.2, "ωB97M(2)": 243.7, "CCSD(T)": 249.3}], "agreement": {"margin": 4.0, "all methods": {"on_each_member's_sign": {"agree": 7, "disagree": 0}, "on_each_pair's_order": {"agree": 19, "disagree": 0, "too_close_to_tell": 2}}, "PBE0-D3(BJ) against ωB97M-V": {"on_each_member's_sign": {"agree": 7, "disagree": 0}, "on_each_pair's_order": {"agree": 19, "disagree": 0, "too_close_to_tell": 2}, "mean_difference": -4.56, "mean_absolute_difference_as_percent_of_the_mean_size": 1.7, "mean_absolute_difference_in_changes_between_members_as_percent_of_their_mean_size": 11.8}, "r²SCAN-D4 against ωB97M-V": {"on_each_member's_sign": {"agree": 7, "disagree": 0}, "on_each_pair's_order": {"agree": 19, "disagree": 0, "too_close_to_tell": 2}, "mean_difference": -14.0, "mean_absolute_difference_as_percent_of_the_mean_size": 5.1, "mean_absolute_difference_in_changes_between_members_as_percent_of_their_mean_size": 39.2}, "ωB97M(2) against ωB97M-V": {"on_each_member's_sign": {"agree": 7, "disagree": 0}, "on_each_pair's_order": {"agree": 19, "disagree": 0, "too_close_to_tell": 2}, "mean_difference": 2.41, "mean_absolute_difference_as_percent_of_the_mean_size": 0.9, "mean_absolute_difference_in_changes_between_members_as_percent_of_their_mean_size": 5.0}, "CCSD(T) against ωB97M-V": {"on_each_member's_sign": {"agree": 6, "disagree": 0}, "on_each_pair's_order": {"agree": 14, "disagree": 0, "too_close_to_tell": 1}, "mean_difference": 3.67, "mean_absolute_difference_as_percent_of_the_mean_size": 1.4, "mean_absolute_difference_in_changes_between_members_as_percent_of_their_mean_size": 19.5}}}]}